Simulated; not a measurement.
{"material": "amorphous Y₀.₈Ti₀.₂O₁.₆ on InAlAs₂", "family": "amorphous insulators on silicon, germanium and other cubic channels", "design": {"channel": "InAlAs2", "host": "Y", "guest": "Ti", "share": 0.2, "nitrogen": 0}, "what": "one periodic stack of amorphous Y₀.₈Ti₀.₂O₁.₆ and InAlAs₂(001), with two interfaces", "formula": "Al24In24Ti11Y44As40O100", "method": "A stack is periodic, with two abrupt interfaces on InAlAs₂(001), and has no native oxide, interlayer, hydrogen or fixed charge. Both of the channel's faces end in Al and In. The insulator has just enough extra anions to take the electrons of the faces' cut bonds. The channel is an unstrained, ordered cell of eight atoms, and not a random alloy. The insulator was melted and quenched between the faces by the learned potential PET-MAD, with every mass set to 25 u, under restraints that keep the channel whole, its back bonds free of anions, the anions apart and the film unpolarised. Then r²SCAN relaxed it for up to about eight steps at one k-point, with the channel's inner planes held, and lined up the two sides by the potentials at their atoms. The insulator's edges are medians over 6 cells of the glass alone, which PET-MAD quenched and r²SCAN relaxed. They are from PBE0 with 1/ε∞ of exact exchange, in one snapshot of PET-MAD's zero-point and 300 K vibrations. The channel's edges are HSE06's at r²SCAN's lattice, with the valence edge raised as spin–orbit coupling raises r²SCAN's. The code is our DFT code, but for the channel's lattice and spin–orbit shift and the glass's ε∞, which are VASP's.", "check_against_measurements": {"summary": "This method failed its check, against internal photoemission from one group on 12 channels and photoemission from seven groups on silicon. Between channels, a change in the insulator's conduction edge over the channel's valence edge was 0.68 eV off (root mean square), where 0.5 was allowed and predicting no change gives 0.70. A change of insulator was 0.69 eV off for electrons, against 0.64, and 0.87 for holes, against 0.92. Without silica, both were about twice as far off as predicting no change. Against internal photoemission, the conduction edges of insulators other than silica lay 0.5 eV too low on silicon, on average, and 0.5 eV too high on germanium. Barriers for holes were 0.7 eV too high on average, and Al₂O₃'s and HfO₂'s on silicon 0.9 to 2.3 eV too high. Nine of the alloy channels weren't compared, SiGe among them. The channel's gap, which the barrier for electrons subtracts, is unchecked, as are the density, the permittivity and the bonds.", "properties": {}}, "caveats": ["The potential feels no long-range field, and it sets where the ions near the interface end up, and so the interface's dipole. Melting eight pairs again in r²SCAN moved their mean barriers by up to 0.7 eV, and the standard errors leave that out.", "A stack has a gap if r²SCAN gives it over 0.3 eV at its one k-point. The others are averaged in, and the mean is unsound if they are the majority.", "By our own rule, a cell is partly crystallised if its cations' strongest Bragg peak is over half a perfect crystal's. Glassy ones have 0.15 to 0.4 of it, and some lie between.", "The hybrid's gaps of these glasses can miss those of real films by about 2 eV either way. Silica's is 9.9 eV against a measured 8.9 (Afanas'ev and Stesmans, 2000)."], "this_stack": {"electron_barrier_ev": 1.653, "hole_barrier_ev": 2.489, "r2scan_gap_at_one_k_point_ev": 1.405}, "mean_of_all_stacks": {"electron_barrier_ev": 1.624, "hole_barrier_ev": 2.523, "percent_with_a_gap": 100.0}, "partly_crystallised": false, "strongest_bragg_peak_of_the_cations": 0.343, "mean_atom_of_the_channel_faces": {"bonds_to_insulator_anions": 2.25, "bonds_to_insulator_cations": 0.125, "bonds_along_the_face": 0.0, "share_with_under_four_bonds": 0.0}, "largest_force_left_ev_angstrom": 0.207, "quench_ps": 13.8, "structure_from_learned_potential": {"lattice_angstrom": [[11.771, 0.0, 0.0], [0.0, 11.771, 0.0], [0.0, 0.0, 32.565]], "sites_fractional": [["Al", 0.9777, 0.0424, 0.4653], ["In", 0.2198, 0.2224, 0.4492], ["Al", 0.9968, 0.4625, 0.4503], ["In", 0.2957, 0.7605, 0.4389], ["Al", 0.4673, 0.99, 0.4801], ["In", 0.7728, 0.2623, 0.4611], ["Al", 0.4959, 0.5573, 0.4693], ["In", 0.7239, 0.7367, 0.4369], ["As", 0.1124, 0.3624, 0.4013], ["As", 0.3923, 0.1138, 0.4154], ["As", 0.1131, 0.8709, 0.4117], ["As", 0.409, 0.6114, 0.3983], ["As", 0.61, 0.3734, 0.4165], ["As", 0.8825, 0.1282, 0.4054], ["As", 0.5953, 0.8893, 0.4083], ["As", 0.8938, 0.6165, 0.4078], ["Al", 0.9937, 0.2439, 0.3585], ["In", 0.2517, 0.9981, 0.3647], ["Al", 0.005, 0.75, 0.3624], ["In", 0.2502, 0.4988, 0.3603], ["Al", 0.5044, 0.2495, 0.367], ["In", 0.7454, 0.9977, 0.3623], ["Al", 0.5064, 0.7561, 0.3589], ["In", 0.7404, 0.487, 0.3645], ["As", 0.1142, 0.125, 0.3163], ["As", 0.3858, 0.375, 0.3163], ["As", 0.1142, 0.625, 0.3163], ["As", 0.3858, 0.875, 0.3163], ["As", 0.6142, 0.125, 0.3163], ["As", 0.8858, 0.375, 0.3163], ["As", 0.6142, 0.625, 0.3163], ["As", 0.8858, 0.875, 0.3163], ["Al", 0.0, 0.0, 0.2711], ["In", 0.25, 0.25, 0.2711], ["Al", 0.0, 0.5, 0.2711], ["In", 0.25, 0.75, 0.2711], ["Al", 0.5, 0.0, 0.2711], ["In", 0.75, 0.25, 0.2711], ["Al", 0.5, 0.5, 0.2711], ["In", 0.75, 0.75, 0.2711], ["As", 0.1142, 0.375, 0.2259], ["As", 0.3858, 0.125, 0.2259], ["As", 0.1142, 0.875, 0.2259], ["As", 0.3858, 0.625, 0.2259], ["As", 0.6142, 0.375, 0.2259], ["As", 0.8858, 0.125, 0.2259], ["As", 0.6142, 0.875, 0.2259], ["As", 0.8858, 0.625, 0.2259], ["Al", 0.0, 0.25, 0.1807], ["In", 0.25, 0.0, 0.1807], ["Al", 0.0, 0.75, 0.1807], ["In", 0.25, 0.5, 0.1807], ["Al", 0.5, 0.25, 0.1807], ["In", 0.75, 0.0, 0.1807], ["Al", 0.5, 0.75, 0.1807], ["In", 0.75, 0.5, 0.1807], ["As", 0.1142, 0.125, 0.1355], ["As", 0.3858, 0.375, 0.1355], ["As", 0.1142, 0.625, 0.1355], ["As", 0.3858, 0.875, 0.1355], ["As", 0.6142, 0.125, 0.1355], ["As", 0.8858, 0.375, 0.1355], ["As", 0.6142, 0.625, 0.1355], ["As", 0.8858, 0.875, 0.1355], ["Al", 0.9968, 0.003, 0.0913], ["In", 0.2544, 0.2453, 0.0939], ["Al", 0.9958, 0.5016, 0.091], ["In", 0.2492, 0.7491, 0.0938], ["Al", 0.5075, 0.0007, 0.0894], ["In", 0.7495, 0.2533, 0.086], ["Al", 0.5082, 0.4996, 0.0892], ["In", 0.7476, 0.7516, 0.0891], ["As", 0.11, 0.3648, 0.052], ["As", 0.3988, 0.1386, 0.0479], ["As", 0.1146, 0.8739, 0.0507], ["As", 0.3872, 0.6301, 0.0498], ["As", 0.6208, 0.3866, 0.0357], ["As", 0.8901, 0.1233, 0.0417], ["As", 0.6194, 0.8791, 0.0404], ["As", 0.8831, 0.6247, 0.0433], ["Al", 0.0451, 0.2195, 0.0027], ["In", 0.2553, 0.0044, 0.0138], ["Al", 0.9984, 0.7593, 0.0036], ["In", 0.2681, 0.4728, 0.0164], ["Al", 0.4825, 0.269, 0.9942], ["In", 0.7873, 0.9712, 0.9952], ["Al", 0.459, 0.7792, 0.0027], ["In", 0.7602, 0.516, 0.9865], ["O", 0.6903, 0.8905, 0.6535], ["O", 0.1926, 0.9639, 0.6544], ["O", 0.0781, 0.5338, 0.4877], ["O", 0.7625, 0.7629, 0.5853], ["Y", 0.6253, 0.7373, 0.8048], ["Y", 0.8756, 0.2421, 0.8416], ["O", 0.2, 0.0952, 0.8073], ["O", 0.1325, 0.531, 0.5742], ["O", 0.415, 0.1359, 0.824], ["O", 0.8617, 0.3197, 0.6988], ["O", 0.8223, 0.3056, 0.7823], ["O", 0.7371, 0.6123, 0.8312], ["Y", 0.6448, 0.4766, 0.8641], ["O", 0.3735, 0.6461, 0.4851], ["O", 0.1226, 0.7488, 0.8855], ["O", 0.3469, 0.6226, 0.565], ["O", 0.3093, 0.8709, 0.5696], ["O", 0.9616, 0.1146, 0.7803], ["Y", 0.1477, 0.8013, 0.6916], ["O", 0.6628, 0.0576, 0.5718], ["O", 0.8678, 0.832, 0.8861], ["Y", 0.2826, 0.0053, 0.8587], ["O", 0.0331, 0.3059, 0.5746], ["O", 0.4431, 0.7045, 0.7944], ["Y", 0.8814, 0.6214, 0.8809], ["O", 0.6242, 0.6293, 0.4741], ["Y", 0.2156, 0.4086, 0.6137], ["O", 0.1938, 0.9375, 0.738], ["O", 0.2228, 0.5973, 0.8248], ["O", 0.963, 0.8234, 0.7043], ["Ti", 0.1498, 0.6162, 0.9234], ["Y", 0.7139, 0.2269, 0.7325], ["O", 0.2975, 0.3602, 0.7989], ["O", 0.2049, 0.5023, 0.9587], ["Y", 0.3287, 0.2011, 0.766], ["O", 0.4481, 0.5017, 0.7268], ["Y", 0.9046, 0.6608, 0.6135], ["Y", 0.4373, 0.3123, 0.8469], ["O", 0.1249, 0.3023, 0.659], ["O", 0.4496, 0.083, 0.6121], ["O", 0.5413, 0.2642, 0.7647], ["O", 0.8864, 0.5975, 0.7302], ["Y", 0.9924, 0.2754, 0.7458], ["O", 0.9899, 0.9228, 0.4979], ["Ti", 0.6379, 0.7704, 0.6196], ["O", 0.4402, 0.0924, 0.5213], ["Y", 0.5113, 0.2336, 0.6564], ["Ti", 0.9494, 0.3746, 0.9172], ["O", 0.0324, 0.2952, 0.9569], ["O", 0.3042, 0.5979, 0.9049], ["O", 0.3811, 0.8965, 0.9863], ["Y", 0.0302, 0.9578, 0.6186], ["Ti", 0.5205, 0.0174, 0.5668], ["O", 0.5952, 0.0362, 0.8861], ["Y", 0.7694, 0.0599, 0.6286], ["O", 0.3804, 0.3686, 0.9768], ["O", 0.8469, 0.4378, 0.8608], ["O", 0.354, 0.8908, 0.4817], ["O", 0.147, 0.1691, 0.7371], ["Y", 0.3678, 0.9109, 0.6348], ["Y", 0.7285, 0.6345, 0.5312], ["O", 0.1471, 0.1231, 0.9846], ["O", 0.7021, 0.5876, 0.9254], ["O", 0.022, 0.9053, 0.7968], ["Y", 0.6791, 0.1822, 0.9141], ["Ti", 0.5952, 0.7024, 0.9212], ["O", 0.8028, 0.234, 0.5966], ["Y", 0.5892, 0.0638, 0.8177], ["Y", 0.7685, 0.4872, 0.6858], ["O", 0.9204, 0.8637, 0.9786], ["O", 0.8012, 0.7824, 0.4944], ["O", 0.0311, 0.4057, 0.7872], ["Y", 0.4472, 0.2885, 0.5225], ["O", 0.8365, 0.2738, 0.9129], ["O", 0.7803, 0.6778, 0.6654], ["O", 0.859, 0.104, 0.4967], ["O", 0.049, 0.7694, 0.6256], ["O", 0.1008, 0.1173, 0.4847], ["O", 0.0805, 0.7131, 0.9621], ["Y", 0.7766, 0.9478, 0.5262], ["O", 0.5688, 0.9212, 0.5139], ["Y", 0.9475, 0.298, 0.6372], ["Y", 0.9717, 0.4582, 0.5426], ["O", 0.8954, 0.4825, 0.6326], ["O", 0.9649, 0.6319, 0.8229], ["Y", 0.4024, 0.6395, 0.6807], ["Y", 0.9888, 0.1455, 0.5462], ["O", 0.3336, 0.1115, 0.9131], ["Ti", 0.8416, 0.7368, 0.7132], ["Y", 0.2672, 0.5066, 0.517], ["Ti", 0.7033, 0.3187, 0.5651], ["O", 0.5129, 0.463, 0.8088], ["O", 0.6493, 0.8454, 0.9247], ["O", 0.5137, 0.9394, 0.7745], ["O", 0.5684, 0.3332, 0.5939], ["Ti", 0.5586, 0.4215, 0.7526], ["O", 0.8935, 0.4956, 0.9462], ["O", 0.6921, 0.4978, 0.7519], ["O", 0.8839, 0.9952, 0.5781], ["O", 0.6607, 0.263, 0.5156], ["O", 0.9069, 0.3783, 0.4813], ["O", 0.5757, 0.6622, 0.564], ["O", 0.4826, 0.4366, 0.9007], ["Ti", 0.1037, 0.0291, 0.7735], ["O", 0.1164, 0.0231, 0.8951], ["O", 0.2656, 0.8498, 0.8191], ["O", 0.2745, 0.3512, 0.8897], ["O", 0.7117, 0.0587, 0.7619], ["O", 0.4816, 0.4673, 0.5121], ["O", 0.3658, 0.1872, 0.6959], ["O", 0.9512, 0.1023, 0.6511], ["O", 0.7374, 0.8107, 0.7491], ["Ti", 0.3444, 0.4497, 0.9245], ["Y", 0.023, 0.8806, 0.9186], ["O", 0.0557, 0.5212, 0.8948], ["Y", 0.441, 0.7665, 0.5354], ["O", 0.549, 0.1754, 0.9612], ["O", 0.5251, 0.8682, 0.5944], ["O", 0.4985, 0.6887, 0.9632], ["Y", 0.9926, 0.7333, 0.4921], ["O", 0.341, 0.3747, 0.5687], ["O", 0.7846, 0.028, 0.9342], ["O", 0.7692, 0.4556, 0.5546], ["Y", 0.1411, 0.4278, 0.8389], ["Y", 0.4646, 0.9987, 0.934], ["Y", 0.1039, 0.7448, 0.8176], ["O", 0.6929, 0.8888, 0.8333], ["O", 0.799, 0.0717, 0.8512], ["O", 0.1494, 0.7654, 0.523], ["O", 0.6438, 0.1176, 0.6792], ["O", 0.3576, 0.4945, 0.6427], ["O", 0.6251, 0.2805, 0.8593], ["O", 0.1201, 0.0399, 0.5703], ["O", 0.5424, 0.6739, 0.8701], ["Y", 0.4794, 0.5149, 0.59], ["Y", 0.3595, 0.7265, 0.8595], ["O", 0.2914, 0.3345, 0.4898], ["O", 0.2665, 0.6891, 0.7324], ["O", 0.3923, 0.8825, 0.8906], ["Ti", 0.7417, 0.9345, 0.8885], ["Y", 0.6139, 0.9431, 0.7151], ["Y", 0.1923, 0.9442, 0.5191], ["Y", 0.197, 0.711, 0.5857], ["Y", 0.1637, 0.1899, 0.9187], ["Y", 0.1966, 0.1409, 0.6761], ["O", 0.0409, 0.2913, 0.8736], ["O", 0.2802, 0.7439, 0.6465], ["O", 0.5588, 0.6495, 0.6435], ["O", 0.9217, 0.6373, 0.5454], ["Y", 0.8439, 0.9636, 0.7956], ["O", 0.6178, 0.3594, 0.6933], ["Y", 0.8606, 0.5041, 0.7905], ["Y", 0.3429, 0.5517, 0.7785], ["Y", 0.3586, 0.8483, 0.7594], ["O", 0.4506, 0.855, 0.695]]}, "structure_after_r2scan": {"lattice_angstrom": [[11.771, 0.0, 0.0], [0.0, 11.771, 0.0], [0.0, 0.0, 32.565]], "sites_fractional": [["Al", 0.9544, 0.0566, 0.461], ["In", 0.2031, 0.22, 0.4484], ["Al", 0.9867, 0.4745, 0.4506], ["In", 0.2843, 0.756, 0.4348], ["Al", 0.4474, 0.9889, 0.4764], ["In", 0.7613, 0.2717, 0.4602], ["Al", 0.4722, 0.5555, 0.4676], ["In", 0.7054, 0.7339, 0.4413], ["As", 0.106, 0.3705, 0.4023], ["As", 0.3811, 0.1175, 0.4149], ["As", 0.1057, 0.8674, 0.4121], ["As", 0.4083, 0.6133, 0.3962], ["As", 0.6018, 0.3783, 0.4162], ["As", 0.8718, 0.1431, 0.4015], ["As", 0.5934, 0.8918, 0.4074], ["As", 0.8799, 0.6229, 0.4091], ["Al", 0.9959, 0.2481, 0.3579], ["In", 0.2467, 0.9938, 0.365], ["Al", 0.0001, 0.7485, 0.3629], ["In", 0.2488, 0.4976, 0.3601], ["Al", 0.5013, 0.2494, 0.3665], ["In", 0.7463, 0.9973, 0.3618], ["Al", 0.5079, 0.7576, 0.3583], ["In", 0.7388, 0.4872, 0.3645], ["As", 0.1142, 0.125, 0.3163], ["As", 0.3858, 0.375, 0.3163], ["As", 0.1142, 0.625, 0.3163], ["As", 0.3858, 0.875, 0.3163], ["As", 0.6142, 0.125, 0.3163], ["As", 0.8858, 0.375, 0.3163], ["As", 0.6142, 0.625, 0.3163], ["As", 0.8858, 0.875, 0.3163], ["Al", 0.0, 0.0, 0.2711], ["In", 0.25, 0.25, 0.2711], ["Al", 0.0, 0.5, 0.2711], ["In", 0.25, 0.75, 0.2711], ["Al", 0.5, 0.0, 0.2711], ["In", 0.75, 0.25, 0.2711], ["Al", 0.5, 0.5, 0.2711], ["In", 0.75, 0.75, 0.2711], ["As", 0.1142, 0.375, 0.2259], ["As", 0.3858, 0.125, 0.2259], ["As", 0.1142, 0.875, 0.2259], ["As", 0.3858, 0.625, 0.2259], ["As", 0.6142, 0.375, 0.2259], ["As", 0.8858, 0.125, 0.2259], ["As", 0.6142, 0.875, 0.2259], ["As", 0.8858, 0.625, 0.2259], ["Al", 0.0, 0.25, 0.1807], ["In", 0.25, 0.0, 0.1807], ["Al", 0.0, 0.75, 0.1807], ["In", 0.25, 0.5, 0.1807], ["Al", 0.5, 0.25, 0.1807], ["In", 0.75, 0.0, 0.1807], ["Al", 0.5, 0.75, 0.1807], ["In", 0.75, 0.5, 0.1807], ["As", 0.1142, 0.125, 0.1355], ["As", 0.3858, 0.375, 0.1355], ["As", 0.1142, 0.625, 0.1355], ["As", 0.3858, 0.875, 0.1355], ["As", 0.6142, 0.125, 0.1355], ["As", 0.8858, 0.375, 0.1355], ["As", 0.6142, 0.625, 0.1355], ["As", 0.8858, 0.875, 0.1355], ["Al", 0.9954, 0.0029, 0.091], ["In", 0.2525, 0.2476, 0.0939], ["Al", 0.9931, 0.504, 0.0909], ["In", 0.2476, 0.7507, 0.094], ["Al", 0.506, 0.0008, 0.0889], ["In", 0.7472, 0.2545, 0.0864], ["Al", 0.5057, 0.5006, 0.0891], ["In", 0.7457, 0.7527, 0.0886], ["As", 0.1067, 0.3671, 0.0522], ["As", 0.3964, 0.1392, 0.0476], ["As", 0.1103, 0.8712, 0.0496], ["As", 0.3864, 0.6334, 0.0498], ["As", 0.6136, 0.3842, 0.035], ["As", 0.8867, 0.124, 0.0418], ["As", 0.6126, 0.8762, 0.0387], ["As", 0.8788, 0.6244, 0.0418], ["Al", 0.0417, 0.2222, 0.0038], ["In", 0.2499, 0.0061, 0.0148], ["Al", 0.9897, 0.7624, 0.002], ["In", 0.2616, 0.4803, 0.0172], ["Al", 0.4707, 0.2698, 0.9927], ["In", 0.7802, 0.9736, 0.995], ["Al", 0.4478, 0.781, 0.0003], ["In", 0.7459, 0.5182, 0.9862], ["O", 0.6746, 0.879, 0.6501], ["O", 0.179, 0.961, 0.6491], ["O", 0.066, 0.5433, 0.4894], ["O", 0.7451, 0.7299, 0.5917], ["Y", 0.6075, 0.7347, 0.8041], ["Y", 0.8723, 0.2423, 0.8391], ["O", 0.1782, 0.1087, 0.8093], ["O", 0.1126, 0.5362, 0.5762], ["O", 0.402, 0.1155, 0.8176], ["O", 0.8474, 0.3055, 0.6963], ["O", 0.8007, 0.2997, 0.7803], ["O", 0.7144, 0.6037, 0.8319], ["Y", 0.6112, 0.4655, 0.8608], ["O", 0.3433, 0.6395, 0.4827], ["O", 0.1191, 0.7465, 0.881], ["O", 0.3284, 0.6231, 0.562], ["O", 0.303, 0.8683, 0.5667], ["O", 0.9452, 0.1109, 0.7727], ["Y", 0.1383, 0.8064, 0.6907], ["O", 0.6452, 0.0565, 0.5674], ["O", 0.8495, 0.8227, 0.8871], ["Y", 0.2562, 0.9982, 0.8555], ["O", 0.0242, 0.3106, 0.5748], ["O", 0.4244, 0.7, 0.794], ["Y", 0.8551, 0.6125, 0.881], ["O", 0.5902, 0.6405, 0.479], ["Y", 0.1876, 0.4018, 0.6134], ["O", 0.1836, 0.9555, 0.735], ["O", 0.1982, 0.592, 0.8177], ["O", 0.9796, 0.785, 0.7267], ["Ti", 0.1332, 0.618, 0.9199], ["Y", 0.7022, 0.2143, 0.7302], ["O", 0.2898, 0.3511, 0.8064], ["O", 0.1999, 0.5217, 0.9601], ["Y", 0.3216, 0.2058, 0.7655], ["O", 0.4238, 0.4866, 0.7256], ["Y", 0.8977, 0.6498, 0.6165], ["Y", 0.4041, 0.2673, 0.8606], ["O", 0.1037, 0.2899, 0.6594], ["O", 0.436, 0.0807, 0.6083], ["O", 0.5287, 0.2557, 0.7587], ["O", 0.8892, 0.5576, 0.7326], ["Y", 0.9802, 0.2797, 0.744], ["O", 0.9221, 0.925, 0.4814], ["Ti", 0.6138, 0.7585, 0.6179], ["O", 0.4063, 0.0826, 0.5195], ["Y", 0.5001, 0.2225, 0.655], ["Ti", 0.9338, 0.3686, 0.9173], ["O", 0.0189, 0.2944, 0.9579], ["O", 0.2807, 0.5843, 0.8967], ["O", 0.3739, 0.9014, 0.9838], ["Y", 0.0232, 0.947, 0.6069], ["Ti", 0.5038, 0.0104, 0.5633], ["O", 0.5816, 0.0324, 0.8833], ["Y", 0.7557, 0.0432, 0.6229], ["O", 0.3673, 0.3713, 0.9777], ["O", 0.8274, 0.4286, 0.8604], ["O", 0.3399, 0.8838, 0.4787], ["O", 0.1384, 0.1817, 0.7384], ["Y", 0.3586, 0.9115, 0.6337], ["Y", 0.7091, 0.6245, 0.5346], ["O", 0.1468, 0.1294, 0.985], ["O", 0.6814, 0.5867, 0.9253], ["O", 0.0172, 0.9181, 0.8028], ["Y", 0.6682, 0.1771, 0.912], ["Ti", 0.5726, 0.6975, 0.9193], ["O", 0.7956, 0.2222, 0.5895], ["Y", 0.5789, 0.0512, 0.8149], ["Y", 0.7596, 0.4766, 0.6859], ["O", 0.9136, 0.869, 0.9776], ["O", 0.7732, 0.7748, 0.5006], ["O", 0.0046, 0.3816, 0.7962], ["Y", 0.4252, 0.2817, 0.5249], ["O", 0.8266, 0.2635, 0.9113], ["O", 0.795, 0.6684, 0.6733], ["O", 0.8435, 0.1277, 0.4943], ["O", 0.0361, 0.7664, 0.6315], ["O", 0.0834, 0.1103, 0.483], ["O", 0.0612, 0.7167, 0.9577], ["Y", 0.7565, 0.9598, 0.5164], ["O", 0.552, 0.9247, 0.5095], ["Y", 0.9296, 0.2833, 0.6355], ["Y", 0.955, 0.4597, 0.5427], ["O", 0.8806, 0.4691, 0.6305], ["O", 0.9403, 0.6331, 0.8221], ["Y", 0.382, 0.6339, 0.6817], ["Y", 0.9695, 0.1548, 0.545], ["O", 0.3279, 0.1258, 0.9014], ["Ti", 0.8501, 0.7056, 0.7233], ["Y", 0.2493, 0.4987, 0.5167], ["Ti", 0.6846, 0.3088, 0.5626], ["O", 0.5066, 0.4605, 0.8033], ["O", 0.6262, 0.8422, 0.9226], ["O", 0.5167, 0.9113, 0.7742], ["O", 0.5513, 0.3289, 0.5926], ["Ti", 0.5463, 0.4139, 0.7484], ["O", 0.8732, 0.4915, 0.9443], ["O", 0.6761, 0.4997, 0.7482], ["O", 0.8684, 0.9848, 0.5697], ["O", 0.6321, 0.2588, 0.514], ["O", 0.898, 0.3852, 0.4802], ["O", 0.5539, 0.6561, 0.5665], ["O", 0.4593, 0.4295, 0.8998], ["Ti", 0.0909, 0.037, 0.7738], ["O", 0.1072, 0.0183, 0.8977], ["O", 0.2471, 0.8478, 0.8149], ["O", 0.2492, 0.3466, 0.8953], ["O", 0.7008, 0.0452, 0.7589], ["O", 0.4529, 0.46, 0.5087], ["O", 0.3524, 0.179, 0.6932], ["O", 0.935, 0.0839, 0.643], ["O", 0.7369, 0.7918, 0.7513], ["Ti", 0.3253, 0.4511, 0.9254], ["Y", 0.0098, 0.8726, 0.916], ["O", 0.0377, 0.5199, 0.8945], ["Y", 0.4304, 0.7582, 0.5311], ["O", 0.5282, 0.1786, 0.9564], ["O", 0.5122, 0.8647, 0.5909], ["O", 0.471, 0.6877, 0.9599], ["Y", 0.9658, 0.7497, 0.4982], ["O", 0.3216, 0.3753, 0.5705], ["O", 0.7676, 0.022, 0.9331], ["O", 0.7527, 0.443, 0.551], ["Y", 0.1311, 0.4237, 0.841], ["Y", 0.45, 0.9987, 0.9294], ["Y", 0.0823, 0.7374, 0.8089], ["O", 0.6834, 0.8836, 0.8331], ["O", 0.7876, 0.0713, 0.8482], ["O", 0.087, 0.8235, 0.5412], ["O", 0.6349, 0.1064, 0.6754], ["O", 0.3263, 0.4992, 0.6418], ["O", 0.594, 0.2719, 0.8604], ["O", 0.1118, 0.0617, 0.5679], ["O", 0.5172, 0.6684, 0.8689], ["Y", 0.4528, 0.5099, 0.5915], ["Y", 0.3332, 0.7263, 0.8573], ["O", 0.2656, 0.3212, 0.4939], ["O", 0.2558, 0.6967, 0.7301], ["O", 0.3706, 0.8828, 0.8884], ["Ti", 0.7257, 0.9261, 0.8885], ["Y", 0.6115, 0.9254, 0.7133], ["Y", 0.1998, 0.965, 0.5217], ["Y", 0.1843, 0.713, 0.5869], ["Y", 0.1478, 0.1884, 0.9191], ["Y", 0.1807, 0.1298, 0.6781], ["O", 0.0293, 0.2878, 0.8758], ["O", 0.2725, 0.7459, 0.6448], ["O", 0.5437, 0.6414, 0.6465], ["O", 0.9021, 0.6342, 0.5472], ["Y", 0.8348, 0.9578, 0.7956], ["O", 0.6078, 0.3526, 0.6905], ["Y", 0.8356, 0.493, 0.7932], ["Y", 0.3406, 0.538, 0.7819], ["Y", 0.3484, 0.8468, 0.7581], ["O", 0.4385, 0.8601, 0.6937]]}, "definitions": "The barrier for holes is the channel's valence edge less the insulator's, and that for electrons is the insulator's conduction edge less the channel's. By our own rule, the glass's valence edge passes over one filled level for every 20 anions, which in oxides usually puts it 0.2 to 0.7 eV under the highest, and with nitrogen can put it further. Its conduction edge passes over up to as many empty levels that are spread over fewer than ten atoms.", "run_times": ["r²SCAN and HSE06 on the channel's crystal in our DFT code (8 atoms): 322 s on 16 vCPUs (Intel Xeon).", "melt, quench and vibrations of the glass with PET-MAD, 6 runs (104 atoms): 2,164 to 2,673 s each on 4 vCPUs (AMD EPYC).", "r²SCAN relaxation of the glass in our DFT code, 6 runs (104 atoms): 203 to 1,506 s each on 16 vCPUs (AMD EPYC, Intel Xeon).", "levels of the glass in our DFT code, once with HSE06 and twice with dielectric-dependent PBE0, 6 runs (104 atoms): 273 to 730 s each on 16 vCPUs (AMD EPYC, Intel Xeon).", "melt and quench of the insulator on the channel with PET-MAD, 10 runs (243 atoms): 545 to 1,285 s each on 16 vCPUs (AMD EPYC, Intel Xeon).", "r²SCAN relaxation of the stack in our DFT code, 10 runs (243 atoms): 254 to 771 s each on 16 vCPUs (AMD EPYC, Intel Xeon)."]}